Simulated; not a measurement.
{"material": "amorphous Si₃₈Ge₂₃Se₃₉", "family": "infrared chalcogenide glasses", "design": {"base": "Ge", "second": "Se", "second_percent": 39, "third": "Si", "third_percent": 38, "fourth": null, "fourth_percent": 0}, "nominal_atomic_percent": {"Ge": 23.0, "Se": 39.0, "Si": 38.0}, "method": "One cell of this glass, which learned potentials quenched from the melt and DFT then relaxed. One cell's values scatter about the glass's. The melts were cooled under a load, which was chosen to bring six trial glasses near their measured densities. So fast a quench leaves more disorder than a real glass has, and the composition may really crystallise or unmix. VASP then calculated the cells in r²SCAN+rVV10 at one k-point, without spin. A cell counts as relaxed if no force is over 0.15 eV/Å. A learned potential proposes how the ions follow a strain or a field, and directions in which it slides are pinned. That can leave one cell's modulus a fifth too high. The moduli are Voigt's averages, an upper bound. Neighbours are counted within 0.4 Å of the sum of their covalent radii but not across four-membered rings, and their means are over the atoms. The mean bond length averages each kind of bond's median. The formation energy is from the elements' crystals and molecules, whose runs had their own cutoff and k-meshes, with no correction. The electrons' responses are plain r²SCAN's. The spectrum is of independent electrons on a finer mesh, with the empty bands raised by HSE06's shift. Tauc's line is fitted where α is 100,000 to 400,000 per cm. The index is at 1550 nm, from that spectrum alone. The index leaves out the defects' absorption, below the Tauc gap or under 0.25 eV in r²SCAN. A nearly gapless cell's index can be a fifth from the others'.", "check_against_measurements": {"summary": "Against measurements on chalcogenide films and glasses, this method's mean error, and its root-mean-square error in a change, were: density 3% low and 4% (32 cases, and 1 with no value); Young's modulus 14% low and 20% (32 cases); index 7% high and 11% (18 cases); dielectric constant κ 4% high and 24% (8 cases, and 2 with no value); Tauc gap 22% low and 29% (27 cases). Over amorphous materials of all sorts, they were 1% high and 2% for 50 bond lengths, and 1% high and 13% for 53 coordination numbers. Between like materials the Tauc gap did no better than predicting no change. There were too few cases to judge dielectric constant κ. No formation energy or thermal conductivity was compared.", "properties": {"density": {"bar": "met", "least_change_taken_as_resolved": "10%"}, "Young's modulus": {"bar": "missed, with an error in a change of 20%, against a bar of 13% and 44% for predicting no change", "least_change_taken_as_resolved": "22%"}, "refractive index": {"bar": "missed, with an error in a change of 11%, against a bar of 3.5% and 22% for predicting no change", "least_change_taken_as_resolved": "13%"}, "mean bond length": {"bar": "missed, with an error in a change of 2.7% among films, against a bar of 2% and 22% for predicting no change", "least_change_taken_as_resolved": "4%"}, "mean coordination number": {"bar": "missed, with an error in a change of 13% (15% among films), against a bar of 10% and 69% for predicting no change", "least_change_taken_as_resolved": "17%"}}, "failed": {"Tauc gap, between like materials": "an error in a change of 29%, against a bar of 9% and 24% for predicting no change"}}, "atoms_in_the_cell": {"Ge": 23, "Se": 39, "Si": 38}, "density_g_per_cm3": 3.796, "youngs_modulus_gpa": 43.803, "mean_coordination": 3.22, "mean_bond_length_angstrom": 2.375, "formation_energy_ev_per_atom": -0.106, "bulk_modulus_gpa": 29.521, "shear_modulus_gpa": 17.484, "failures": [], "structure_from_the_learned_potential": {"cubic_cell_side_angstrom": 13.629, "positions_angstrom": {"Ge": [[13.402, 5.122, 4.34], [6.13, 7.48, 3.535], [13.03, 2.758, 5.426], [11.558, 10.382, 6.563], [9.274, 12.575, 7.78], [4.566, 7.966, 5.347], [12.672, 4.346, 12.045], [0.167, 9.31, 1.731], [7.385, 12.094, 6.269], [10.379, 6.192, 1.574], [1.587, 1.49, 6.171], [6.642, 1.639, 12.101], [8.378, 12.682, 0.663], [1.81, 5.886, 0.334], [9.288, 6.596, 12.953], [10.634, 8.265, 11.886], [10.538, 2.948, 12.007], [9.6, 8.615, 9.641], [11.368, 9.548, 2.142], [9.737, 9.707, 4.987], [8.915, 11.046, 9.735], [11.691, 9.736, 8.942], [10.169, 9.822, 0.079]], "Se": [[13.242, 1.503, 3.112], [8.131, 8.307, 6.817], [5.38, 7.076, 9.1], [8.568, 4.817, 2.397], [1.894, 9.786, 10.324], [1.271, 8.583, 7.153], [6.933, 4.684, 6.474], [5.248, 5.883, 1.98], [0.541, 0.016, 11.838], [6.663, 4.035, 12.688], [3.87, 13.4, 13.575], [2.228, 0.898, 8.661], [3.757, 11.682, 7.676], [3.255, 6.05, 5.8], [6.721, 11.367, 13.25], [12.368, 11.652, 10.196], [7.126, 7.577, 13.28], [3.035, 6.297, 11.92], [13.35, 6.641, 9.817], [7.051, 0.812, 5.767], [11.685, 13.616, 0.634], [12.259, 1.659, 8.859], [11.339, 12.765, 6.569], [1.869, 4.56, 8.809], [3.798, 2.45, 6.072], [3.96, 9.493, 13.199], [8.806, 1.214, 8.636], [2.915, 2.943, 12.165], [11.111, 11.596, 3.426], [1.244, 12.859, 5.38], [6.52, 11.407, 9.892], [8.605, 4.89, 9.541], [3.069, 3.079, 2.548], [10.716, 5.854, 6.878], [10.088, 2.313, 4.49], [0.959, 11.51, 1.12], [5.343, 3.207, 9.408], [6.842, 1.847, 2.431], [4.684, 12.762, 3.96]], "Si": [[10.301, 1.85, 0.535], [7.78, 10.88, 4.252], [10.451, 1.189, 10.244], [8.692, 4.535, 11.829], [5.862, 8.501, 7.316], [6.513, 9.664, 2.66], [0.498, 1.502, 10.121], [11.249, 2.744, 2.529], [13.22, 8.827, 5.614], [1.812, 6.345, 4.026], [0.212, 8.741, 9.144], [4.435, 10.828, 2.705], [10.409, 7.794, 3.558], [8.928, 12.419, 2.978], [0.123, 4.198, 0.513], [3.17, 9.699, 4.354], [1.152, 8.633, 3.823], [8.363, 6.582, 3.8], [1.173, 2.355, 1.477], [8.61, 6.165, 6.051], [3.056, 5.412, 2.287], [3.239, 11.766, 5.445], [11.934, 6.858, 5.157], [5.894, 10.881, 7.765], [7.761, 9.554, 0.597], [0.501, 7.812, 13.515], [8.339, 0.913, 3.88], [10.333, 12.133, 13.172], [7.973, 1.334, 0.492], [6.484, 5.076, 8.676], [2.225, 8.45, 12.134], [10.399, 12.53, 10.92], [3.209, 11.303, 0.761], [2.011, 1.103, 13.243], [1.094, 3.597, 10.808], [12.573, 6.848, 11.97], [3.379, 2.94, 8.247], [12.285, 4.809, 2.206]]}}, "structure_relaxed_by_dft": {"cubic_cell_side_angstrom": 13.653, "positions_angstrom": {"Ge": [[13.392, 5.165, 4.333], [6.118, 7.491, 3.587], [13.04, 2.805, 5.404], [11.528, 10.383, 6.583], [9.268, 12.558, 7.803], [4.532, 8.004, 5.373], [12.714, 4.388, 12.052], [0.195, 9.344, 1.706], [7.367, 12.107, 6.275], [10.364, 6.185, 1.545], [1.592, 1.503, 6.167], [6.612, 1.645, 12.145], [8.432, 12.697, 0.691], [1.807, 5.865, 0.332], [9.334, 6.545, 12.96], [10.63, 8.266, 11.882], [10.581, 2.953, 12.009], [9.577, 8.586, 9.631], [11.448, 9.519, 2.135], [9.827, 9.787, 4.897], [8.942, 11.041, 9.759], [11.689, 9.714, 8.959], [10.209, 9.813, 0.087]], "Se": [[13.282, 1.49, 3.117], [8.095, 8.308, 6.841], [5.371, 7.103, 9.133], [8.507, 4.877, 2.379], [1.937, 9.767, 10.341], [1.259, 8.676, 7.153], [6.909, 4.666, 6.518], [5.135, 6.113, 1.856], [0.571, 0.02, 11.875], [6.631, 4.05, 12.686], [3.928, 13.487, 0.005], [2.243, 0.939, 8.648], [3.776, 11.772, 7.695], [3.222, 6.056, 5.796], [6.729, 11.387, 13.32], [12.406, 11.582, 10.312], [7.159, 7.578, 13.247], [3.062, 6.294, 11.935], [13.341, 6.664, 9.812], [7.09, 0.83, 5.762], [11.74, 13.6, 0.689], [12.31, 1.605, 8.888], [11.353, 12.776, 6.619], [1.855, 4.579, 8.837], [3.838, 2.477, 6.106], [3.999, 9.521, 13.22], [8.831, 1.198, 8.703], [2.927, 2.969, 12.213], [11.135, 11.611, 3.441], [1.222, 12.885, 5.413], [6.514, 11.363, 9.944], [8.589, 4.784, 9.534], [3.062, 3.095, 2.601], [10.696, 5.873, 6.869], [10.106, 2.359, 4.434], [1.024, 11.558, 1.108], [5.317, 3.228, 9.487], [6.883, 1.804, 2.397], [4.673, 12.796, 3.953]], "Si": [[10.395, 1.84, 0.518], [7.806, 10.883, 4.279], [10.505, 1.147, 10.28], [8.688, 4.513, 11.839], [5.854, 8.532, 7.333], [6.557, 9.661, 2.679], [0.526, 1.51, 10.157], [11.313, 2.761, 2.49], [13.218, 8.86, 5.607], [1.783, 6.384, 4.029], [0.215, 8.77, 9.16], [4.49, 10.847, 2.701], [10.37, 7.799, 3.521], [8.968, 12.428, 3.003], [0.119, 4.173, 0.512], [3.17, 9.747, 4.344], [1.156, 8.672, 3.816], [8.334, 6.579, 3.842], [1.191, 2.353, 1.491], [8.562, 6.165, 6.083], [3.031, 5.437, 2.31], [3.236, 11.803, 5.467], [11.899, 6.897, 5.131], [5.884, 10.91, 7.795], [7.783, 9.534, 0.595], [0.529, 7.814, 13.537], [8.386, 0.902, 3.878], [10.38, 12.131, 13.209], [8.083, 1.334, 0.48], [6.456, 5.087, 8.717], [2.268, 8.449, 12.17], [10.435, 12.521, 10.963], [3.271, 11.35, 0.758], [2.04, 1.111, 13.286], [1.113, 3.61, 10.842], [12.606, 6.905, 11.985], [3.392, 2.972, 8.271], [12.308, 4.846, 2.178]]}}, "run_times": ["melt and quench on a learned NEP in LAMMPS, and an anneal on PET-MAD-S 1.6, 6 runs (100 atoms): 994 to 1,846 s each on 4 vCPUs (AMD EPYC).", "r²SCAN+rVV10 relaxation in VASP, 6 runs (100 atoms): 340 to 1,482 s each on 16 vCPUs (AMD EPYC).", "r²SCAN response to a field in VASP, 4 runs (100 atoms): 1,239 to 5,072 s each on 16 vCPUs (AMD EPYC, Intel Xeon).", "r²SCAN+rVV10 force constants in VASP, 4 runs (100 atoms): 343 to 655 s each on 16 vCPUs (AMD EPYC, Intel Xeon).", "r²SCAN+rVV10 elastic constants in VASP, 6 runs (100 atoms): 567 to 1,077 s each on 16 vCPUs (AMD EPYC, Intel Xeon).", "HSE06 levels in VASP, 4 runs (100 atoms): 127 to 151 s each on 16 vCPUs (AMD EPYC).", "r²SCAN optical spectrum in VASP, 4 runs (100 atoms): 357 to 594 s each on 16 vCPUs (AMD EPYC, Intel Xeon)."]}